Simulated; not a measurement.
{"formula": "BaMoO3", "space_group": "P4/mmm", "property": "pair of antisites", "of": {"defect": "Ba and Mo on each other's sites", "charge": 0}, "method": {"name": "r²SCAN+U (U = 2.7 eV on Mo) supercell, relaxed in a fixed cell", "program": "dft", "known_error": "It wasn't checked against measurement; in seven tests a larger cell changed it by up to 0.34 eV, and may change it by more where the two atoms aren't neighbours or leave their sites."}, "notes": ["The remaining notes are on the crystal's structure and ground state.", "r²SCAN+U can choose the wrong magnetic order, or give one to a crystal that really has none.", "With a U, an order of the d orbitals can distort a crystal far more than it really does."], "caution": "The crystal's structure or ground state is in some doubt; see the notes after the results.", "structure": {"cell": {"a": 4.135, "c": 3.965}, "sites": [["Ba", "1a", 0, 0, 0], ["Mo", "1d", 0.5, 0.5, 0.5], ["O", "1c", 0.5, 0.5, 0], ["O", "2e", 0, 0.5, 0.5]], "relaxed_in": "r²SCAN+U (U = 2.7 eV on Mo)", "starting_structure": "a calculated one from the Materials Project"}, "values": {"energy_to_exchange_two_nearby_atoms_eV": null}, "ground_state": {"method": "r²SCAN+U", "program": "dft", "energy_above_hull_meV_per_atom": 20, "magnetic_order": "antiferromagnetic"}, "notes_on_the_results": {"notes": ["Its energy isn't settled. The crystal itself has a lower form, into which the defect lets it relax. With both atoms back on their own sites, the supercell of 80 atoms relaxes to 19 meV per atom under the crystal, or 1.51 eV in all. There O has moved furthest, by 0.08 Å, and to within 0.1 Å the space group is P4/mmm. It changes the moments of atoms over 5.0 Å away by up to 0.4 μB, so the supercell has left the crystal's magnetic state. In a supercell of 80 atoms that repeats every 11.5 Å, the calculation gave 7.45 eV for the exchange of Ba–Mo (3.53 Å). The swap is set against the supercell relaxed without it, which lies 1.51 eV under the undistorted crystal. The cell's net moment changed by 2.00 μB. A lone swap's energy in this crystal may be very different, so nothing here counts as a value. A learned potential (PET-OMat) gave DFT its first guess.", "The remaining notes are on the crystal's structure and ground state.", "The crystal's relaxation began in space group Pm-3m with 5 atoms in the primitive cell, and didn't keep that symmetry.", "The crystal lies 20 meV per atom above another structure of this formula, one built by analogy with a form of SrMoO₃, in space group P4/mmm too but with its atoms arranged differently.", "Against the structure on which the magnetic orders were first compared, the lowest one's relaxation strains the crystal by up to 3.0%.", "The crystal comes out as a metal with its U, which suits insulators: a U favours moments, and an order of charges or orbitals that would open a gap can be missed."]}, "run_times": {"this_property": ["The learned potential PET-OMat, relaxations of a supercell with an antisite pair (80 atoms, 1 defect position): 1.8 min on 16 vCPUs (AMD EPYC).", "r²SCAN+U relaxation in a fixed cell, 3 runs (80 atoms, 16 k-points, spin-polarised): from 15 min (6 steps) to 50 min (18 steps) on 16 vCPUs (AMD EPYC), summing to 92 min.", "r²SCAN+U single point, 2 runs (spin-polarised): 18 s (10 atoms, 1,000 k-points) and 4.8 min (80 atoms, 16 k-points) on 16 vCPUs (AMD EPYC).", "r²SCAN+U single point (10 atoms, 128 k-points, spin-polarised): 13 s on 4 vCPUs (AMD EPYC).", "r²SCAN+U single point, 2 runs (80 atoms, 5×5×5 k-mesh, spin-polarised): 18 to 21 min each on 32 vCPUs (AMD EPYC).", "Together these used 47 vCPU-hours.", "Its runs, timed or not, include those on the perfect crystal."]}}